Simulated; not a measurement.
{"formula": "Sr2AgAuBi2", "space_group": "P3m1", "property": "plasma frequency and Fermi velocity", "method": {"name": "r²SCAN+rVV10", "program": "The DFT code and BoltzTraP2 26.3.1", "known_error": "In our tests on 28 metals, its plasma frequencies missed the measured ones by 13% in the median and were mostly too high, most of all in the magnets Fe and FeSn, at 1.7 and 2.6 times the measured."}, "notes": ["BoltzTraP2 interpolated the bands from 7452 irreducible k-points. The sums over the Fermi surface are at 300 K, without spin–orbit coupling. The plasma frequency is Drude's, unscreened. All electrons are taken to have one mean free path λ, which isn't calculated. Correlations that make electrons heavier are left out."], "caution": "Some of these results are doubtful; see the notes after them.", "values": {"plasma_frequency_eV": 0.9, "rms_fermi_velocity_1e5_m_per_s": 5.1, "resistivity_times_mean_free_path_1e-16_ohm_m2": 342, "lowest_plasma_frequency_eV": 0.42, "highest_plasma_frequency_eV": 1.07, "resistivity_times_mean_free_path_along_best_axis_1e-16_ohm_m2": 260, "resistivity_times_mean_free_path_along_worst_axis_1e-16_ohm_m2": 919}, "structure": {"cell": {"a": 4.851, "c": 8.612}, "sites": [["Sr", "1a", 0, 0, 0], ["Sr", "1a", 0, 0, 0.4979], ["Ag", "1b", "1/3", "2/3", 0.7288], ["Au", "1c", "2/3", "1/3", 0.2293], ["Bi", "1b", "1/3", "2/3", 0.2612], ["Bi", "1c", "2/3", "1/3", 0.7586]], "relaxed_in": "r²SCAN+rVV10", "starting_structure": "a calculated one from the Open Quantum Materials Database"}, "ground_state": {"method": "r²SCAN+rVV10", "program": "dft", "energy_above_hull_meV_per_atom": 0, "magnetic_order": "none"}, "notes_on_the_results": {"notes": ["The plasma frequency is 1.07 eV in the ab plane and 0.42 along c, with a root mean square of 0.90. On their own k-mesh, these sums have 0.035 states per eV and atom at the Fermi level.", "The resistivity times λ is 260 × 10⁻¹⁶ Ω m² in the ab plane and 919 along c, with a harmonic mean of 342.", "In this method it has few carriers, whose number rests on a slight overlap of the bands, so these figures are only rough."]}, "run_times": {"this_property": ["r²SCAN+rVV10 single point with band energies (6 atoms, 320 k-points, bands at 54 k-points): 21 s on 4 vCPUs (AMD EPYC).", "r²SCAN+rVV10 single point with band energies, 14 runs (6 atoms, 320 k-points): from 13 s (bands at 320 k-points) to 66 s (bands at 1,863 k-points) on 16 vCPUs (AMD EPYC), summing to 6.9 min.", "BoltzTraP2, band interpolation and Boltzmann transport, 5 runs (6 atoms, 5 bands): from 3 s (54 irreducible k-points) to 44 s (2,555 irreducible k-points) on 4 vCPUs (AMD EPYC), summing to 62 s.", "BoltzTraP2, band interpolation and Boltzmann transport (6 atoms, 5 bands, 7,452 irreducible k-points): 3.7 min on 32 vCPUs (Intel Xeon).", "Together these used 3.9 vCPU-hours."]}}